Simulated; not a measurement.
{"what": "Modifying a surface, as before an etch: added HCl, on bare wurtzite ZnO(10-10)", "coverage": "4 HCl molecules in the cell, which is 3.0 per nm², or 1/2 for each (1×1) cell of the unreconstructed face", "series": "The coverage changes, through 1, 2, 4, 6, 8 and 12 in the cell.", "method": "Plane-wave PAW DFT in our DFT code, with a smooth cutoff centred on 570 eV, a Γ-centred 2×2 mesh, a dipole correction, and Gaussian smearing of 0.02 eV, extrapolated to zero. Slabs and gases were relaxed in r²SCAN+rVV10. RPBE, rev-vdW-DF2 and HSE06 are single points on the r²SCAN+rVV10 structures and lattice, and of those only rev-vdW-DF2 has dispersion. The cell keeps the untreated lattice, so a modified layer can be strained. Energies have no zero-point, thermal or spin–orbit terms, and none is a barrier. Each slab's energy had a search for lower electronic states, spin-polarised ones included (a lighter one in HSE06). Each gas is the lowest of a few shapes, in each functional's own lowest spin, which needn't be the measured ground state.", "starting_surface": "Zn₆₄O₆₄, over 134.1 Å². The slab was cut from the bulk crystal, with 4 bilayers, of which the lowest 2 are held. Its back is bare and relaxed.", "search": "Basin hopping with short anneals, on the learned potentials PET-MAD-XS and PET-MAD-S (1.6), which have no spin, tried 14,933 structures, with the added atoms on the surface, in its bonds and beneath it. The lowest structures with other added elements were also tried here, first on a learned potential. The structure shown was missed by this coverage's own search, and made from the lowest with another element in the added one's place. The surface's own atoms could move, but none was added or lost. A structure didn't count if a molecule had come off (but for a hydride that hydrogen bonds hold), if two like added atoms had bonded, if one lay among the held atoms, or if it stood over 6 Å above the starting top. DFT calculated 17 of them and relaxed 16, with PET-MAD-S choosing the optimiser's steps. The lowest in this cell needn't be the real surface's form, nor one that it can reach.", "known_errors": "This surface's values haven't been checked against measurements. On elemental metals, r²SCAN+rVV10 overbound 14 measured adatoms by a mean 12% of their bonds (0.41 eV), and RPBE erred by 5%. Against nine measured enthalpies of reactions among main-group gases, the bare electronic energies were off by a mean 2% (0.16 eV) in r²SCAN+rVV10, 8% in RPBE, 5% in rev-vdW-DF2 and 2% in HSE06. Against four of tungsten's fluorides, which also lack spin–orbit coupling, r²SCAN+rVV10 overbound by a mean 7% (0.9 eV). Removal energies haven't been checked against measurements, and aren't etch rates. They can jump by several eV between coverages, with how well the hole heals. Of about 1,600 whose remaining atoms another calculation also reached, a fifth were over 10% lower with the rest in its lowest known form. RPBE's removal energies can be far below the others'. In one test each on Si, TiN and HfO₂, relaxing the slabs in RPBE at its own volume raised them by 1, 5 and 19% (up to 0.65 eV), which closed under a fifth of that difference. A second search, twice as hard and from another seed, ended over 0.05 eV a cell above or below the first in 3 of 78 plain overlayers, and in 33 of 76 rebuilt layers. Those 33 differed by a median 3% of the mean reaction energy (0.04 eV), and four by over 10%. On the same structures and one k-point, VASP differed from our DFT code by a mean 0.7% in both 173 reaction energies (0.01 eV) and 100 removal energies (0.03 eV).", "lowest_structure_in_r²SCAN+rVV10": "The added atoms lie on the surface, and break none of its back bonds. Still whole: 0 of the 4 HCl.", "reaction_energies_eV (negative is downhill)": [{"reaction": "HCl(g) → HCl(surface, split or whole)", "mean_from_the_starting_surface": {"r²SCAN+rVV10": -2.32, "RPBE": -1.73, "rev-vdW-DF2": -2.08, "HSE06": -2.11}, "methods_on_its_sign": "they agree", "mean_from_2_to_4_in_the_cell": {"r²SCAN+rVV10": -2.3, "RPBE": -1.67, "rev-vdW-DF2": -2.05, "HSE06": -2.04}}], "taking_off_an_atom": {"about": "The energy to take one atom of the surface into the gas, alone or with ligands from within 5 Å. PET-MAD-S ranked up to 12 unlike atoms that have enough within that reach, mostly with only their own and the nearest others, and DFT relaxed what the easiest of those left behind. That had no further search, so each value is an upper bound on its reaction's energy in this cell. A lone atom was taken from a modified site. Bonds and moves are net changes, since a like atom can drop into the hole. Only these products were tried.", "from_this_surface": [{"leaves_as": "ZnCl₂(g)", "its_unpaired_electrons_in_r²SCAN+rVV10": 0, "energy_eV": {"r²SCAN+rVV10": 3.93, "RPBE": 2.27, "rev-vdW-DF2": 3.39, "HSE06": 3.14}, "methods_on_the_sign": "they agree", "bonds_cut": {"Zn–O": 3, "Zn–Cl": 3}, "net_bonds_gained_by_the_rest": {"Zn–O": 1}, "its_ligands": "It had 1 of its 2 ligands, and took 1 from other atoms.", "atoms_tried": 2, "largest_move_of_the_rest_Å": 0.82, "with_the_rest_in_its_lowest_known_form": {"about": "Another calculation reached a lower structure of the remaining atoms, by taking ZnCl₂ off the surface with added HCl (4 in the cell), in another structure of that surface. Getting there from this one may take several hops, which weren't calculated.", "energy_eV": {"r²SCAN+rVV10": 3.71, "RPBE": 2.03, "rev-vdW-DF2": 3.16, "HSE06": 2.88}}}, {"leaves_as": "H₂O(g)", "its_unpaired_electrons_in_r²SCAN+rVV10": 0, "energy_eV": {"r²SCAN+rVV10": 3.35, "RPBE": 2.22, "rev-vdW-DF2": 2.91, "HSE06": 3.01}, "methods_on_the_sign": "they agree", "bonds_cut": {"Zn–O": 3, "O–H": 2}, "net_bonds_gained_by_the_rest": {"Zn–Cl": -1}, "its_ligands": "It had none of its 2 ligands, and took 2 from other atoms.", "atoms_tried": 3, "largest_move_of_the_rest_Å": 0.55, "with_the_rest_in_its_lowest_known_form": {"about": "Another calculation reached a lower structure of the remaining atoms, by taking H₂O off the surface with added HCl (4 in the cell), in another structure of that surface. Getting there from this one may take several hops, which weren't calculated.", "energy_eV": {"r²SCAN+rVV10": 2.21, "RPBE": 1.71, "rev-vdW-DF2": 2.03, "HSE06": 2.04}}}]}, "the_modified_layer": {"about": "All in r²SCAN+rVV10, as means over each group. For the surface's own atoms, two numbers are the values before and after the modification. Bonds are judged by distance. A back bond joins two of the starting surface's atoms, other than H and terminal groups, and counts as broken once it's 25% longer or another atom has gone into it. ICOHP (more negative for a stronger covalent bond, and not a bond energy) and the bond order ICOBI come from our DFT code's own, still provisional projection, and compare only between bonds of the same elements. Bader's charges are left out where their basins are in doubt. Löwdin's depend on the projection, and show only trends.", "added_atoms": [{"atoms": "4 Cl, bonded to 2 Zn", "height_over_those_Å": 1.8, "Bader_charge_e": -0.64, "Löwdin_charge_e": -0.6, "Cl–Zn": {"length_Å": 2.383, "range_Å": [2.34, 2.43], "ICOHP_eV": -1.57, "ICOBI": 0.25}}, {"atoms": "4 H, bonded to 1 O", "height_over_those_Å": 0.91, "Bader_charge_e": 0.6, "Löwdin_charge_e": 0.42, "H–O": {"length_Å": 0.968, "ICOHP_eV": -9.32, "ICOBI": 0.79}}], "lowest_and_highest_added_atom_over_the_starting_top_Å": [0.91, 1.81], "mean_distance_to_the_nearest_like_added_atom_Å": {"Cl": 5.19, "H": 5.93}, "the_surface's_atoms": [{"atoms": "4 O, bonded to 1 H of the added atoms", "rise_Å": 0.0, "Bader_charge_e": [-1.24, -1.25], "change_of_Löwdin_charge_e": 0.24, "back_bonds_an_atom": {"before": 3.0, "kept": 3.0}, "kept_back_bonds": {"to": "Zn", "length_Å": [1.885, 2.044], "ICOHP_eV": [-2.56, -1.61], "ICOBI": [0.339, 0.194]}}, {"atoms": "8 Zn, bonded to 1 Cl of the added atoms", "rise_Å": 0.35, "Bader_charge_e": [1.24, 1.27], "change_of_Löwdin_charge_e": -0.01, "back_bonds_an_atom": {"before": 3.0, "kept": 3.0}, "kept_back_bonds": {"to": "O", "length_Å": [1.888, 1.977], "ICOHP_eV": [-2.41, -1.96], "ICOBI": [0.328, 0.256]}}], "broken_back_bonds_in_the_cell": 0}, "levels_eV": {"about": "The edges are the highest filled and lowest empty levels on the mesh, from the vacuum over the top face. The whole slab's are often states of its untreated back, so the upper half's take only levels with a third or more of their weight above about the starting slab's middle, and can jump by 1 eV or more as a level crosses that share. They are a thin slab's, which may be surface states, and aren't the bulk's ionisation energy or electron affinity.", "edges": {"r²SCAN+rVV10": {"before": {"whole_slab": [-5.91, -4.65], "upper_half": [-5.91, -4.65]}, "after": {"whole_slab": [-6.36, -5.03], "upper_half": [-6.78, -5.03]}}, "HSE06": {"before": {"whole_slab": [-6.7, -4.17], "upper_half": [-6.7, -4.17]}, "after": {"whole_slab": [-7.24, -4.63], "upper_half": [-7.64, -4.63]}}}, "rise_of_the_vacuum_level_over_the_held_atoms'_potential": {"r²SCAN+rVV10": 0.42, "RPBE": 0.48, "rev-vdW-DF2": 0.36, "HSE06": 0.51}}, "other_structures": {"others_that_r²SCAN+rVV10_relaxed_to_within_0.01_to_0.2_eV_a_cell": 8, "some_with_other_sites_or_bonds (which needn't be the next lowest)": [{"r²SCAN+rVV10_energy_above_this_one_eV_a_cell": 0.03, "added_atoms": "4 H bonded to 1 O; 3 Cl bonded to 2 Zn; 1 Cl bonded to 1 Zn. Broken bonds of the surface's own: 0."}, {"r²SCAN+rVV10_energy_above_this_one_eV_a_cell": 0.04, "added_atoms": "4 H bonded to 1 O; 2 Cl bonded to 1 Zn; 2 Cl bonded to 2 Zn. Broken bonds of the surface's own: 0."}, {"r²SCAN+rVV10_energy_above_this_one_eV_a_cell": 0.59, "added_atoms": "4 H bonded to 1 O; 2 Cl bonded to 1 Zn; 2 Cl bonded to 2 Zn. Broken bonds of the surface's own: 2. New ones: 2."}]}, "structure": {"about": "Relaxed in r²SCAN+rVV10, in Cartesian Å, and without its 64 deepest atoms.", "cell": [[12.903, 0.0, 0.0], [0.0, 10.392, 0.0], [0.0, 0.0, 29.0]], "added": ["Cl 0.00 2.11 13.12", "Cl 6.46 2.11 13.12", "Cl 12.90 7.30 13.12", "Cl 6.45 7.30 13.12", "H 1.43 9.96 12.22", "H 7.88 9.96 12.22", "H 5.02 4.76 12.22", "H 11.47 4.76 12.22"], "others": ["Zn 11.42 2.39 11.34", "Zn 1.49 7.59 11.34", "Zn 7.94 7.59 11.34", "Zn 4.97 2.39 11.34", "O 1.57 9.65 11.31", "O 8.02 9.65 11.31", "O 4.89 4.46 11.31", "O 11.34 4.46 11.31", "Zn 7.95 2.67 11.30", "Zn 4.95 7.86 11.30", "Zn 11.40 7.86 11.30", "Zn 1.50 2.67 11.30", "O 4.85 9.75 11.27", "O 11.30 9.75 11.27", "O 1.61 4.55 11.27", "O 8.06 4.55 11.27", "O 9.68 1.97 10.56", "O 3.23 7.16 10.56", "O 9.68 7.16 10.56", "O 3.23 1.96 10.56", "Zn 3.20 5.17 10.47", "Zn 9.65 5.17 10.47", "Zn 9.71 10.37 10.47", "Zn 3.26 10.37 10.47", "Zn 0.08 5.16 10.32", "Zn 6.37 10.36 10.32", "Zn 12.82 10.36 10.32", "Zn 6.53 5.16 10.32", "O 0.04 1.91 10.19", "O 6.49 1.91 10.19", "O 12.87 7.11 10.19", "O 6.42 7.11 10.19", "Zn 9.68 2.57 8.61", "Zn 3.23 2.56 8.61", "Zn 9.67 7.76 8.61", "Zn 3.22 7.76 8.61", "O 3.26 4.54 8.59", "O 9.65 9.74 8.59", "O 3.19 9.74 8.59", "O 9.71 4.54 8.59", "O 12.90 4.53 8.47", "O 6.46 9.73 8.47", "O 0.01 9.73 8.47", "O 6.45 4.53 8.47", "Zn 12.90 2.57 8.38", "Zn 6.45 2.57 8.38", "Zn 0.00 7.77 8.38", "Zn 6.46 7.77 8.38", "Zn 1.65 5.16 7.63", "Zn 8.10 5.16 7.63", "Zn 11.25 10.36 7.63", "Zn 4.80 10.36 7.63", "Zn 8.08 10.39 7.61", "Zn 1.63 10.39 7.61", "Zn 4.82 5.19 7.61", "Zn 11.28 5.19 7.61", "O 11.24 1.94 7.57", "O 4.79 1.94 7.57", "O 1.67 7.13 7.57", "O 8.12 7.13 7.57", "O 1.67 1.96 7.57", "O 8.12 1.96 7.57", "O 4.78 7.16 7.57", "O 11.23 7.16 7.57"]}, "beyond_DFT": {"method": "The RPA is exact exchange and the random-phase approximation's correlation on PBEsol's orbitals, in our DFT code, as single points without spin on the r²SCAN+rVV10 structures, and rSE adds renormalised single excitations. The slabs have one shifted k-point, or 2×2 where that needed a large correction, and 10 Å or more of vacuum, and the response a cutoff of 200 eV, with our DFT code's own corrections for the mesh and that cutoff. A 2×2 mesh moved three such energies by at most 2%, and six with large corrections by 1 to 22% (about 0.02 eV at most). 400 eV moved three on Si(100) by about 1%. These values haven't been checked against measurements.", "k_mesh": "1×1", "reaction": "HCl(g) → HCl(surface, split or whole)", "mean_from_the_starting_surface_eV": {"RPA": -2.14, "RPA+rSE": -2.11}}, "run_times": ["r²SCAN+rVV10 relaxation of the starting surface in our DFT code, with other functionals' single points (128 atoms): 846 s on 16 vCPUs (AMD EPYC).", "r²SCAN+rVV10 relaxations of a gas in our DFT code, with other functionals' single points, 3 runs (2 to 3 atoms): 291 to 800 s each on 8 vCPUs (AMD EPYC).", "relaxations with the treatment undone, on the learned potential PET-MAD-S (1.6): 23 s on 16 vCPUs (AMD EPYC).", "HSE06 single points in our DFT code, from r²SCAN+rVV10's states (128 atoms): 46 s on one H200.", "basin hopping on the learned potentials PET-MAD-XS and PET-MAD-S (1.6), 2 runs (136 atoms): 2,013 to 3,371 s each on 16 vCPUs (AMD EPYC, Intel Xeon).", "r²SCAN+rVV10 relaxations of a coverage's candidates in our DFT code, with other functionals' single points, 2 runs (136 atoms): 737 to 2,544 s each on 16 vCPUs (AMD EPYC).", "relaxations with a learned potential, and not DFT (136 atoms): 1 s on one shared H100.", "r²SCAN+rVV10 relaxations of the surfaces that products leave behind, in our DFT code, with other functionals' single points (133 atoms): 2,175 s on 16 vCPUs (AMD EPYC).", "HSE06 single points in our DFT code, from r²SCAN+rVV10's states (136 atoms): 124 s on one H100.", "the RPA on PBEsol's orbitals, in our DFT code, 2 runs (2 to 136 atoms): 12 to 68 s each on one H100.", "the RPA on PBEsol's orbitals, in our DFT code (128 atoms): 57 s on one H200."]}